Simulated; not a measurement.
{"formula": "C6H4O2NCl", "space_group": "P-1", "property": "orbital make-up of the electronic states", "method": {"name": "r²SCAN+rVV10, with Löwdin's projections of the states", "program": "our DFT code", "known_error": "In our tests on 61 crystals, our DFT code and VASP agreed within 0.05 eV on a centre and 1 point on a share nine times in ten, but another choice of orbitals often changes a share by 10 to 60% of itself, and typically moves a centre by 0.1 eV, or by 0.3 for an early metal's d and 0.7 for a metal's p."}, "notes": ["Our DFT code projects the states on free atoms' orbitals, made orthogonal by Löwdin's method, and our own script averages over energy, so counts and shares are approximate.", "A shell's centre is the mean energy of the middle 80% of its filled states, over all its element's atoms, and its marks are the means around their 10% and 90% points. Its count includes its share of the bonds, so a formally empty shell has one too.", "Energies are from the valence-band top, and states are counted down to −12 eV. A shell may have gaps between its marks, so its centre is a mean and needn't be a level. Weight in a distant band can pull a mark far out, and the centre too.", "The shares of the highest filled and the lowest empty state are means over any states that are degenerate with them. Those within 0.3 eV can differ, since a flatter band nearby can outweigh that state.", "The rest of the states lies in shells that aren't named, such as most elements' outer s, or in no orbital, as between the atoms.", "The remaining notes are on the crystal's structure and ground state.", "In a crystal of molecules, the gap in r²SCAN+rVV10 was typically 35 to 45% narrower than by G₀W₀ in our tests."], "caution": "Some of these results are doubtful; see the notes after them.", "values": {"filled_shells": {"C 2p": {"electrons_per_atom": 2.6, "centre_eV": -4.73, "lower_mark_eV": -9.4, "upper_mark_eV": -0.7}, "H 1s": {"electrons_per_atom": 0.6, "centre_eV": -5.86, "lower_mark_eV": -10.2, "upper_mark_eV": -2.8}, "O 2p": {"electrons_per_atom": 4.7, "centre_eV": -3.68, "lower_mark_eV": -8.3, "upper_mark_eV": -0.9}, "N 2p": {"electrons_per_atom": 3.6, "centre_eV": -3.22, "lower_mark_eV": -9.7, "upper_mark_eV": -0.3}, "Cl 3p": {"electrons_per_atom": 5.1, "centre_eV": -2.49, "lower_mark_eV": -6.0, "upper_mark_eV": -0.7}}, "shares_within_0.3_eV_of_the_valence_band_top_percent": {"C 2p": 46, "N 2p": 22, "Cl 3p": 17, "O 2p": 8, "H 1s": 2, "the rest": 5}, "shares_within_0.3_eV_of_the_conduction_band_bottom_percent": {"C 2p": 74, "O 2p": 15, "N 2p": 3, "Cl 3p": 3, "the rest": 4}, "shares_of_the_highest_filled_state_percent": {"C 2p": 54, "Cl 3p": 24, "N 2p": 12, "O 2p": 8, "H 1s": 1, "the rest": 2}, "shares_of_the_lowest_empty_state_percent": {"C 2p": 76, "O 2p": 15, "Cl 3p": 2, "the rest": 7}}, "structure": {"cell": {"a": 3.675, "b": 5.708, "c": 14.505, "alpha": 88.98, "beta": 91.83, "gamma": 102.46}, "sites": [["C", "2i", 0.0531, 0.3194, 0.3955], ["C", "2i", 0.0787, 0.1802, 0.3122], ["C", "2i", 0.104, 0.918, 0.1612], ["C", "2i", 0.0988, 0.0608, 0.694], ["C", "2i", 0.2783, 0.2904, 0.2371], ["C", "2i", 0.2905, 0.1574, 0.1589], ["H", "2i", 0.1946, 0.6842, 0.4903], ["H", "2i", 0.259, 0.1532, 0.6377], ["H", "2i", 0.4242, 0.4768, 0.24], ["H", "2i", 0.44, 0.2343, 0.0988], ["O", "2i", 0.1823, 0.7931, 0.5441], ["O", "2i", 0.2385, 0.5255, 0.4057], ["N", "2i", 0.0852, 0.1912, 0.7687], ["Cl", "2i", 0.1189, 0.7414, 0.0654]], "relaxed_in": "r²SCAN+rVV10", "starting_structure": "a measured one from the Crystallography Open Database"}, "ground_state": {"method": "r²SCAN+rVV10", "program": "our DFT code", "energy_above_hull_meV_per_atom": 268, "magnetic_order": "none"}, "notes_on_the_results": {"notes": ["What a shell has below the lowest energy that is counted, as in the 2s bands of N, O and F, is left out, so its count can be short. That limit may run through a band here, so the marks and centres of H 1s may depend on it."]}, "run_times": {"this_property": ["Our DFT code, r²SCAN+rVV10 single point with density of states (28 atoms, 105 k-points, 640-point k-mesh for the density of states): 50 s on 16 vCPUs (AMD EPYC)."]}}